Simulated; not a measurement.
{"formula": "C14H14Cl2HgN2O", "space_group": "P-1", "property": "band gap", "method": {"name": "HSE06, without phonons or spin–orbit coupling, but for the values that name the coupling", "program": "dft", "known_error": ""}, "notes": ["HSE06's band edges were sought on its k-mesh, at points where the ground state's bands lie at or near their edges, and where its own levels pointed to a narrower gap. So a place that symmetry doesn't fix is usually taken from those bands, and is only rough.", "The change that spin–orbit coupling makes to the gap is from HSE06 made self-consistent with it.", "Coordinates of k are in the reciprocal axes of the conventional cell."], "structure": {"cell": {"a": 7.738, "b": 9.221, "c": 10.396, "alpha": 95.19, "beta": 95.43, "gamma": 95.19}, "sites": [["N", "2i", 0.2284, 0.3839, 0.1842], ["N", "2i", 0.2494, 0.5381, 0.9735], ["H", "2i", 0.0398, 0.222, 0.4803], ["H", "2i", 0.0723, 0.4007, 0.564], ["H", "2i", 0.156, 0.9681, 0.8134], ["H", "2i", 0.1504, 0.7991, 0.9843], ["H", "2i", 0.2494, 0.8652, 0.4765], ["H", "2i", 0.1703, 0.0013, 0.5836], ["H", "2i", 0.2541, 0.2965, 0.5492], ["H", "2i", 0.2413, 0.1068, 0.372], ["H", "2i", 0.3533, 0.3576, 0.8835], ["H", "2i", 0.349, -0.0102, 0.1771], ["H", "2i", 0.3772, 0.1321, 0.9816], ["H", "2i", 0.3608, 0.6459, 0.5631], ["H", "2i", 0.3596, 0.4775, 0.7327], ["H", "2i", 0.3949, 0.9881, 0.5845], ["Hg", "2i", 0.1781, 0.6179, 0.1898], ["C", "2i", 0.1294, 0.321, 0.502], ["C", "2i", 0.1988, 0.7663, 0.8924], ["C", "2i", 0.2019, 0.861, 0.7962], ["C", "2i", 0.2124, 0.3107, 0.2875], ["C", "2i", 0.2556, 0.6273, 0.8717], ["C", "2i", 0.2544, 0.1661, 0.2879], ["C", "2i", 0.2608, 0.8199, 0.6766], ["C", "2i", 0.2676, 0.9233, 0.5738], ["C", "2i", 0.2862, 0.3217, 0.0767], ["C", "2i", 0.2995, 0.4089, 0.9674], ["C", "2i", 0.3142, 0.1012, 0.1774], ["C", "2i", 0.3308, 0.1789, 0.0698], ["C", "2i", 0.3144, 0.5845, 0.7516], ["C", "2i", 0.3159, 0.6799, 0.6562], ["O", "2i", 0.1545, 0.3894, 0.3852], ["Cl", "2i", 0.0218, 0.2058, 0.7722], ["Cl", "2i", 0.4704, 0.7557, 0.2834]], "relaxed_in": "r²SCAN+rVV10", "starting_structure": "a measured one from the Crystallography Open Database"}, "values": {"band_gap_eV": 2.79, "gap_type": "indirect", "valence_top_at": "zone-boundary point k = (0, 0.5, −0.5)", "conduction_bottom_at": "zone-boundary point k = (0.5, 0, 0)", "least_direct_gap_eV": 2.84, "least_direct_gap_at": "near k = (0.03, 0.21, 0.25)", "band_gap_with_spin_orbit_eV": 2.79, "least_direct_gap_with_spin_orbit_eV": 2.84}, "ground_state": {"method": "r²SCAN+rVV10", "program": "dft", "energy_above_hull_meV_per_atom": 236, "band_gap_eV": 2.15, "band_gap_with_spin_orbit_eV": 2.14, "magnetic_order": "none"}, "notes_on_the_results": {"notes": ["The remaining notes are on the crystal's structure and ground state.", "Its volume ends 7% smaller than in the measured structure from which it began. The calculation leaves out thermal and zero-point expansion."]}, "run_times": {"this_property": ["HSE06 single point with band energies (68 atoms, 12 k-points, bands at 7 k-points): 76 s on 32 vCPUs (Intel Xeon).", "HSE06 single point with band energies (68 atoms, 6 k-points, bands at 2 k-points): 48 s on 16 vCPUs (Intel Xeon).", "HSE06+SOC single point with band energies (68 atoms, 6 k-points, bands at 2 k-points): 4.8 min on 32 vCPUs (Intel Xeon).", "Together these used 3.4 vCPU-hours."]}}